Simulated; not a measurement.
{"formula": "CuAg8", "space_group": "C2/m", "property": "plasma frequency and Fermi velocity", "method": {"name": "r²SCAN", "program": "The DFT code and BoltzTraP2 26.3.1", "known_error": "In our tests on 28 metals, its plasma frequencies missed the measured ones by 13% in the median and were mostly too high, most of all in the magnets Fe and FeSn, at 1.7 and 2.6 times the measured."}, "notes": ["BoltzTraP2 interpolated the bands from 7755 irreducible k-points. The sums over the Fermi surface are at 300 K, without spin–orbit coupling. The plasma frequency is Drude's, unscreened. All electrons are taken to have one mean free path λ, which isn't calculated. Correlations that make electrons heavier are left out."], "caution": "The crystal's structure or ground state is in some doubt; see the notes after the results.", "values": {"plasma_frequency_eV": 8.5, "rms_fermi_velocity_1e5_m_per_s": 13.3, "resistivity_times_mean_free_path_1e-16_ohm_m2": 9.36, "lowest_plasma_frequency_eV": 8.38, "highest_plasma_frequency_eV": 8.63, "resistivity_times_mean_free_path_along_best_axis_1e-16_ohm_m2": 9.21, "resistivity_times_mean_free_path_along_worst_axis_1e-16_ohm_m2": 9.47}, "structure": {"cell": {"a": 14.781, "b": 2.886, "c": 7.042, "beta": 91.87}, "sites": [["Cu", "2a", 0, 0, 0], ["Ag", "4i", 0.1099, 0, 0.6578], ["Ag", "4i", 0.2219, 0, 0.3292], ["Ag", "4i", 0.339, 0, 0.0068], ["Ag", "4i", 0.4474, 0, 0.6843]], "relaxed_in": "r²SCAN", "starting_structure": "a calculated one from the Open Quantum Materials Database"}, "ground_state": {"method": "r²SCAN", "program": "dft", "energy_above_hull_meV_per_atom": 41, "magnetic_order": "none"}, "notes_on_the_results": {"notes": ["The plasma frequency is 8.63 eV at 2° from [10−1], 8.50 at 24° from the normal to the ab plane and 8.38 along b, with a root mean square of 8.50. On their own k-mesh, these sums have 0.26 states per eV and atom at the Fermi level.", "The resistivity times λ is 9.21 × 10⁻¹⁶ Ω m² at 4° from [10−1], 9.42 along b and 9.47 at 29° from the normal to the ab plane, with a harmonic mean of 9.36.", "The remaining notes are on the crystal's structure and ground state.", "Another structure of this formula, one from OQMD in space group I4/mmm, lies 10 meV per atom below the crystal."]}, "run_times": {"this_property": ["r²SCAN single point with band energies, 22 runs (9 atoms, 320 k-points): from 8 s (bands at 320 k-points) to 51 s (bands at 775 k-points) on 16 vCPUs, summing to 7.4 min.", "BoltzTraP2, band interpolation and Boltzmann transport, 4 runs (9 atoms): from 12 s (9 bands, 157 irreducible k-points) to 44 s (9 bands, 2,714 irreducible k-points) on 4 vCPUs (AMD EPYC), summing to 85 s.", "BoltzTraP2, band interpolation and Boltzmann transport (9 atoms, 9 bands, 7,755 irreducible k-points): 2.8 min on 32 vCPUs (AMD EPYC).", "Together these used 3.6 vCPU-hours."]}}